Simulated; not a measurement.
{"formula": "Ca5MnO6", "space_group": "C2/m", "property": "magnetic ordering temperature, exchange couplings and magnons", "method": {"name": "r²SCAN+U (U = 1.7 eV on Mn) fit to collinear orders' energies, with a classical Monte Carlo", "program": "The DFT code and UppASD 6.0.2", "known_error": "On oxides and fluorides with a U it was mostly too low, and came within a quarter of the measured ordering temperature for 7 of 9 in our first test but only 1 of 11 in a second, where it gave 0.1 to 2 times the measured one, and it was far too high for a ferromagnetic iodide."}, "notes": ["These values belong to the calculated collinear order, which may well not be the real one, and another order would have others.", "The couplings are from the energies of collinear orders, with the relaxed crystal held. 10 runs were made, in cells of up to 24 atoms. The k-meshes have 30 to 32 points.", "They are fitted to E = −Σ J e·e over pairs of unit vectors, so a positive J favours parallel spins. There are 5 couplings, out to 7.5 Å, which take in those of longer bonds. They have as many terms as there are energies, so nothing tests the fit.", "The magnons are from linear spin-wave theory without anisotropy.", "The Curie–Weiss temperature is much rougher than an ordering temperature, and can have the wrong sign where couplings compete.", "A coupling's neighbours are the number of such pairs that an atom of its first site has, on average.", "With the same couplings, quantum spins S would have mean-field and Curie–Weiss temperatures (S + 1)/S times as large as these classical ones.", "With a U the couplings and magnons may still be too strong. Classical spins order too low, which can hide that in the temperature.", "The remaining notes are on the crystal's structure and ground state.", "In our tests on oxides of divalent Mn or Ni, the gap in r²SCAN with a U was mostly too narrow, by up to 1.8 eV.", "r²SCAN+U can choose the wrong magnetic order, or give one to a crystal that really has none."], "caution": "The crystal's structure or ground state is in some doubt; see the notes after the results.", "structure": {"cell": {"a": 5.801, "b": 10.053, "c": 5.796, "beta": 109.44}, "sites": [["Ca", "2a", 0, 0, 0], ["Ca", "4g", 0, 0.3353, 0], ["Ca", "4h", 0, 0.167, 0.5], ["Mn", "2d", 0, 0.5, 0.5], ["O", "4i", 0.2557, 0, 0.745], ["O", "8j", 0.2459, 0.3367, 0.7474]], "relaxed_in": "r²SCAN+U (U = 1.7 eV on Mn)", "starting_structure": "a calculated one from the Alexandria database"}, "values": {"neel_temperature_K": null, "mean_field_temperature_K": 1.3, "curie_weiss_temperature_K": -1.8, "model_keeps_the_order": true, "magnon_bandwidth_meV": 0.16, "fastest_magnon_speed_km_per_s": 0.15, "slowest_magnon_speed_km_per_s": 0.0, "mean_spins_with_what_they_induce_μB": {"Mn": 5.0}, "chief_couplings": [{"pair": "Mn–Mn", "distance_Å": 5.8, "neighbours": 8, "spins": "25% opposed", "J_meV": -0.01}, {"pair": "Mn–Mn", "distance_Å": 6.7, "neighbours": 2, "spins": "opposed", "J_meV": -0.11}, {"pair": "Mn–Mn", "distance_Å": 7.49, "neighbours": 4, "spins": "opposed", "J_meV": -0.04}]}, "ground_state": {"method": "r²SCAN+U", "program": "dft", "energy_above_hull_meV_per_atom": 15, "magnetic_order": "antiferromagnetic", "kind_of_order_is_decided_in_this_method": false}, "notes_on_the_results": {"notes": ["All of one atom's couplings add up to: Mn +0.34 meV. In such a sum each counts as positive where it favours this order. In the model, parallel spins lie 0.40 meV per spin above this order, with the structure held.", "In the model this order is stable against every small turn, so no spiral, canting or other order lies lower.", "In a classical Monte Carlo (UppASD) it orders at 0.77 K, against 1.3 K in mean field. In one direction the order has next to no stiffness, so the Monte Carlo's figure depends much on the shape of the sample that was simulated, and isn't given as a value.", "The remaining notes are on the crystal's structure and ground state.", "The magnetic order is undecided, since the lowest states are too close to rank with confidence.", "The gap depends on the order: in r²SCAN+U and on the same k-points, another state, with a net moment of 5.0 μB per formula unit, has a gap that is 0.36 eV narrower."]}, "run_times": {"this_property": ["r²SCAN+U single point, 6 runs (24 atoms, spin-polarised): from 22 s (32 k-points) to 28 s (30 k-points) on 4 vCPUs (AMD EPYC), summing to 2.5 min.", "r²SCAN+U single point, 4 runs (24 atoms, 32 k-points, spin-polarised): 10 to 14 s each on 16 vCPUs (AMD EPYC), summing to 46 s.", "UppASD, classical Heisenberg Monte Carlo temperature scan with the model's ground state and spin waves (2 spins and 14 couplings per cell, supercells of some thousands of spins): 28 s on 16 vCPUs (AMD EPYC).", "Together these used 30 vCPU-minutes."]}}